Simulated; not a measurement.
{"material": "amorphous SiO₂/largely crystalline HfO₂ with an oxide layer of 75% Yb and 25% Sr", "family": "dipole layers between amorphous silica and largely crystalline hafnia", "design": {"dopant": "Yb", "codopant": "Sr", "share": 25}, "added_cations_1e14_per_cm2": {"Sr": 1.81, "Yb": 5.44}, "method": "Learned potentials made this structure. NEP89 quenched the two films, and PET-MAD relaxed them, and then, with every mass set to 25 u, melted the middle of the stack at 5000 K, held it at 3200 K for 4.5 ps, cooled it to 1400 K in 9 ps and then to 100 K, and relaxed it. r²SCAN in VASP at 420 eV (PAW, Γ point, dipole correction) then relaxed it for up to 12 steps, towards 0.12 eV/Å. Atoms tagged 0 stayed where the potentials put them, and those tagged 2 moved as one body. A threshold shift is the vacuum step of a blank, which is the same stack with a layer of HfO₂, less this stack's. The learned potential is poor for open 4f shells, so it melted Lu in place of Yb, and only the DFT relaxation tells the two apart. There Yb is trivalent, with its 4f electrons held in the core, so their levels are left out of the gap. Our DFT code has no PAW file of Eu, Gd or Yb with 4f in the core, so VASP calculated these cells. The undoped ones are our DFT code's.", "check_against_measurements": "This method missed its check: for six elements, differences between mean shifts were 0.32 V off, where 0.25 was allowed and predicting no change gives 0.44. That supports a large change's direction, and not its size. The other quantities are unchecked. Measured with Sr alone, in other stacks: the most negative of five caps of unknown dose (Kirsch et al., Applied Physics Letters, 2008), whose shifts were 0.25 to 0.6 V in size (Sivasubramani et al., VLSI Symposium 2007). No measured shift was compared for Yb.", "limits": "There is no silicon channel, gate metal or fixed charge, and the layer was put at the interface by hand. The potentials have no explicit long-range electrostatics. PET-MAD's energies favour large dipoles more than r²SCAN's do, so it probably exaggerates differences between layers. The slab's free faces can set its gap. The melt's height is fixed by an assumed volume for each oxide, which the added thickness mostly repeats.", "note": "This is one small glass. Its step scatters from glass to glass by 0.6 to 1.2 V, depending on the layer, so only the mean of many is a prediction. A state's shares are of its weight inside VASP's PAW spheres, and another division would give other shares.", "zero_of_the_shifts": "The blank only adds HfO₂ to HfO₂, which should shift nothing, yet its vacuum step lies 0.26 ± 0.05 V from that of the stack with no layer, for an unknown cause. So the zero of these shifts is unsure by about that much, and those from the blank were mostly more negative than the measured ones.", "threshold_shift_of_all_cells_V": {"mean": -0.468, "standard_error": 0.078, "cells": 127, "mean_from_the_stack_with_no_layer": -0.205}, "r2SCAN": {"vacuum_step_hafnia_less_silica_eV": -1.003, "slab_gap_eV": 4.104, "highest_filled_state_shares": {"Si": 0.0, "O": 0.95, "Hf": 0.02, "Yb": 0.02, "Sr": 0.0}, "lowest_empty_state_shares": {"Si": 0.0, "O": 0.15, "Hf": 0.85, "Yb": 0.0, "Sr": 0.0}, "threshold_shift_V": -0.972, "largest_force_left_eV_per_angstrom": 0.074, "dopants": {"Sr": {"effective_coordination_number": 6.78, "oxygen_bond_angstrom": 2.62, "share_of_its_oxygens_on_Si": 0.25, "share_of_its_oxygens_on_Hf": 0.83}, "Yb": {"effective_coordination_number": 5.25, "oxygen_bond_angstrom": 2.203, "share_of_its_oxygens_on_Si": 0.56, "share_of_its_oxygens_on_Hf": 0.52}}, "Si_O_Si_bridges": 40, "oxygens_on_one_Si": 16, "O_O_bonds": 0}, "structure_from_the_learned_potentials": {"cell_angstrom": [10.5, 10.5, 29.0], "elements": "Si Si O O O Si O Si Si O O Si O O Si O O O O O O Si O O Si Si Si Si O O O Si O O O O Si O Si O O O O O Si O O O Si O O Si O Si O O Si O O O Si O Si O O O O O Si O Si O O O O Hf O Hf O Hf O O Hf O Hf Hf O O Hf O O O Hf O Hf O Hf O O O Hf O Hf O Hf Hf O Hf O O O O O O O O O O O O Hf O O O O Hf Hf O O Hf O O O Hf Hf Hf O Hf O O Hf O O O Yb O O Yb O Sr O Yb Sr O Yb O O Yb O Yb O O O", "tags": "0110110001000111101101101011110110011101111111001001001110100000110001002121111122221222211212122111112211122121112121212212121212222122211122111111111111111111111", "positions_angstrom": [[5.265, 9.789, 6.269], [7.492, 5.795, 9.36], [1.857, 6.54, 12.938], [4.364, 3.748, 6.674], [8.66, 5.338, 10.47], [2.235, 5.447, 11.807], [2.082, 4.79, 7.324], [4.171, 7.804, 8.282], [0.012, 1.104, 6.996], [3.153, 9.397, 12.022], [4.382, 6.175, 8.001], [0.307, 8.926, 6.004], [2.952, 1.602, 7.479], [7.472, 8.48, 14.446], [9.639, 9.343, 11.05], [9.956, 4.0, 13.526], [7.456, 5.704, 13.053], [5.263, 8.869, 7.646], [9.824, 2.913, 10.909], [8.943, 0.351, 11.103], [6.665, 4.502, 8.794], [4.838, 6.882, 10.9], [1.799, 2.943, 9.211], [0.81, 10.486, 6.107], [8.542, 1.922, 11.238], [8.231, 9.89, 6.241], [1.842, 7.326, 14.397], [6.619, 9.446, 15.418], [2.706, 3.947, 12.354], [1.658, 0.873, 12.56], [0.596, 0.721, 8.494], [5.932, 5.912, 13.488], [9.869, 1.596, 14.48], [3.448, 6.298, 5.633], [4.139, 8.991, 5.343], [9.305, 8.572, 12.428], [2.048, 10.317, 11.347], [7.381, 2.334, 10.203], [2.056, 1.378, 8.812], [3.497, 5.884, 10.902], [9.187, 8.362, 9.828], [3.101, 8.269, 14.718], [6.307, 6.547, 10.203], [5.12, 3.494, 10.964], [10.024, 4.434, 10.358], [5.053, 4.535, 13.325], [1.498, 8.148, 5.213], [10.365, 4.466, 8.8], [8.87, 2.866, 14.041], [6.758, 9.815, 5.582], [2.825, 8.132, 7.424], [6.122, 3.217, 9.702], [8.307, 6.558, 8.093], [2.994, 7.885, 5.816], [4.266, 8.024, 9.878], [2.695, 0.583, 10.037], [4.363, 3.402, 12.422], [8.932, 0.849, 6.632], [0.724, 9.54, 10.856], [9.318, 9.075, 5.315], [3.603, 5.219, 6.894], [0.397, 2.699, 6.885], [4.455, 2.186, 7.28], [5.073, 0.924, 6.443], [4.241, 1.99, 13.135], [0.72, 5.213, 11.176], [5.297, 2.321, 8.679], [10.45, 8.149, 7.422], [1.056, 3.74, 7.994], [5.192, 7.023, 12.487], [9.045, 8.014, 8.252], [8.076, 9.159, 7.674], [2.2, 5.814, 23.727], [1.739, 6.142, 15.485], [9.195, 5.814, 23.724], [0.498, 5.921, 19.656], [10.06, 7.66, 19.002], [4.159, 6.94, 19.652], [0.356, 8.045, 14.505], [7.454, 1.027, 19.794], [9.188, 3.004, 23.783], [2.194, 0.563, 23.733], [0.446, 1.855, 23.361], [0.45, 0.602, 21.778], [7.488, 5.349, 16.092], [9.202, 9.693, 22.264], [9.2, 0.565, 23.735], [0.446, 3.328, 21.975], [3.947, 7.104, 23.36], [6.967, 4.26, 17.733], [6.228, 7.159, 19.452], [5.697, 8.253, 23.787], [7.321, 5.468, 19.353], [5.693, 0.563, 23.72], [3.654, 9.14, 16.561], [7.455, 0.596, 21.777], [2.198, 4.441, 22.256], [9.193, 4.928, 20.09], [7.392, 0.359, 17.973], [2.801, 1.836, 19.509], [4.049, 3.501, 19.359], [5.864, 9.937, 20.201], [9.193, 4.439, 22.258], [7.433, 5.85, 21.777], [0.72, 2.227, 19.699], [4.139, 0.157, 19.57], [2.014, 2.903, 15.507], [5.69, 4.443, 22.26], [2.2, 3.006, 23.784], [0.566, 5.492, 17.763], [2.197, 8.256, 23.785], [4.045, 0.431, 17.542], [2.35, 9.845, 20.232], [5.483, 1.94, 19.44], [7.452, 8.574, 21.975], [9.207, 2.044, 19.562], [5.692, 5.811, 23.738], [0.861, 0.494, 18.34], [3.935, 0.594, 21.772], [8.078, 6.612, 17.668], [5.698, 9.685, 22.256], [5.69, 3.004, 23.784], [1.939, 4.199, 20.116], [3.948, 8.57, 21.967], [8.696, 9.764, 19.923], [3.942, 1.854, 23.353], [2.354, 1.595, 17.085], [3.944, 3.318, 21.959], [5.628, 4.57, 20.169], [7.446, 7.103, 23.361], [0.45, 8.574, 21.965], [0.452, 5.851, 21.772], [7.44, 3.324, 21.965], [1.074, 8.998, 18.956], [0.45, 7.107, 23.355], [2.199, 9.692, 22.258], [3.952, 5.847, 21.776], [7.882, 8.738, 18.257], [2.462, 0.173, 15.638], [1.742, 8.485, 17.196], [7.443, 1.857, 23.356], [9.202, 8.254, 23.787], [9.255, 9.11, 16.784], [3.799, 3.095, 17.397], [9.382, 6.343, 13.217], [5.084, 9.941, 15.072], [3.735, 5.452, 18.452], [3.534, 0.023, 13.707], [7.931, 3.378, 15.278], [9.374, 1.333, 16.992], [4.013, 8.62, 18.568], [10.357, 7.167, 16.619], [5.97, 1.962, 16.594], [9.157, 6.033, 15.271], [2.249, 4.665, 16.85], [2.057, 7.233, 19.833], [6.295, 8.757, 16.876], [1.215, 2.647, 13.622], [5.912, 6.079, 15.119], [9.215, 9.645, 14.4], [7.539, 0.314, 15.338], [0.92, 2.929, 17.872], [8.041, 2.281, 12.743]]}, "structure_after_r2SCAN": {"cell_angstrom": [10.5, 10.5, 29.0], "elements": "Si Si O O O Si O Si Si O O Si O O Si O O O O O O Si O O Si Si Si Si O O O Si O O O O Si O Si O O O O O Si O O O Si O O Si O Si O O Si O O O Si O Si O O O O O Si O Si O O O O Hf O Hf O Hf O O Hf O Hf Hf O O Hf O O O Hf O Hf O Hf O O O Hf O Hf O Hf Hf O Hf O O O O O O O O O O O O Hf O O O O Hf Hf O O Hf O O O Hf Hf Hf O Hf O O Hf O O O Yb O O Yb O Sr O Yb Sr O Yb O O Yb O Yb O O O", "tags": "0110110001000111101101101011110110011101111111001001001110100000110001002121111122221222211212122111112211122121112121212212121212222122211122111111111111111111111", "positions_angstrom": [[5.265, 9.789, 6.269], [7.519, 5.783, 9.354], [1.98, 6.643, 12.828], [4.364, 3.748, 6.674], [8.692, 5.337, 10.466], [2.317, 5.502, 11.74], [2.082, 4.79, 7.324], [4.171, 7.804, 8.282], [0.012, 1.104, 6.996], [3.248, 9.368, 11.934], [4.382, 6.175, 8.001], [0.307, 8.926, 6.004], [2.952, 1.602, 7.479], [7.757, 8.517, 14.432], [9.713, 9.364, 11.01], [10.143, 4.066, 13.404], [7.605, 5.767, 13.087], [5.263, 8.869, 7.646], [9.884, 2.921, 10.863], [9.017, 0.372, 11.086], [6.665, 4.502, 8.794], [4.909, 6.912, 10.882], [1.806, 2.944, 9.21], [0.81, 10.486, 6.107], [8.606, 1.943, 11.214], [8.231, 9.89, 6.241], [2.071, 7.438, 14.283], [6.869, 9.543, 15.312], [2.813, 4.032, 12.337], [1.749, 0.831, 12.524], [0.596, 0.721, 8.494], [6.061, 5.955, 13.485], [10.064, 1.696, 14.398], [3.448, 6.298, 5.633], [4.139, 8.991, 5.343], [9.445, 8.601, 12.398], [2.119, 10.288, 11.303], [7.416, 2.321, 10.192], [2.056, 1.378, 8.812], [3.59, 5.897, 10.835], [9.204, 8.379, 9.818], [3.333, 8.389, 14.588], [6.364, 6.584, 10.173], [5.189, 3.535, 10.956], [10.071, 4.456, 10.365], [5.198, 4.563, 13.326], [1.498, 8.148, 5.213], [10.365, 4.466, 8.8], [9.053, 2.964, 13.962], [6.758, 9.815, 5.582], [2.825, 8.132, 7.424], [6.154, 3.205, 9.69], [8.307, 6.558, 8.093], [2.994, 7.885, 5.816], [4.313, 8.051, 9.866], [2.744, 0.585, 10.004], [4.454, 3.469, 12.414], [8.932, 0.849, 6.632], [0.797, 9.532, 10.775], [9.318, 9.075, 5.315], [3.603, 5.219, 6.894], [0.397, 2.699, 6.885], [4.455, 2.186, 7.28], [5.073, 0.924, 6.443], [4.279, 2.046, 13.096], [0.805, 5.25, 11.115], [5.297, 2.321, 8.679], [10.45, 8.149, 7.422], [1.056, 3.74, 7.994], [5.293, 7.031, 12.466], [9.045, 8.014, 8.252], [8.076, 9.159, 7.674], [2.576, 6.007, 23.558], [2.024, 6.252, 15.364], [9.571, 6.007, 23.554], [0.846, 6.09, 19.513], [10.44, 7.824, 18.875], [4.499, 7.095, 19.514], [0.605, 8.175, 14.434], [7.812, 1.219, 19.642], [9.564, 3.197, 23.614], [2.57, 0.756, 23.564], [0.822, 2.048, 23.192], [0.826, 0.795, 21.608], [7.746, 5.527, 15.997], [9.578, 9.886, 22.094], [9.576, 0.758, 23.566], [0.822, 3.521, 21.806], [4.323, 7.296, 23.19], [7.305, 4.457, 17.64], [6.546, 7.335, 19.334], [6.073, 8.446, 23.617], [7.676, 5.673, 19.228], [6.069, 0.756, 23.55], [3.939, 9.263, 16.447], [7.831, 0.789, 21.608], [2.574, 4.634, 22.086], [9.553, 5.11, 19.948], [7.749, 0.558, 17.828], [3.174, 2.01, 19.359], [4.423, 3.67, 19.198], [6.237, 10.123, 20.035], [9.569, 4.632, 22.088], [7.809, 6.043, 21.608], [1.098, 2.389, 19.606], [4.503, 0.331, 19.415], [2.23, 3.003, 15.419], [6.066, 4.636, 22.09], [2.576, 3.198, 23.615], [0.889, 5.645, 17.64], [2.573, 8.449, 23.616], [4.371, 0.561, 17.395], [2.728, 10.033, 20.09], [5.84, 2.114, 19.268], [7.828, 8.767, 21.805], [9.59, 2.193, 19.444], [6.069, 6.004, 23.568], [1.25, 0.624, 18.213], [4.311, 0.787, 21.603], [8.392, 6.813, 17.548], [6.074, 9.878, 22.087], [6.066, 3.197, 23.615], [2.306, 4.371, 19.971], [4.324, 8.763, 21.797], [9.033, 9.949, 19.767], [4.318, 2.047, 23.184], [2.684, 1.732, 16.982], [4.32, 3.511, 21.789], [5.996, 4.748, 20.02], [7.823, 7.296, 23.192], [0.826, 8.767, 21.795], [0.828, 6.044, 21.603], [7.816, 3.517, 21.795], [1.47, 9.128, 18.842], [0.826, 7.3, 23.186], [2.575, 9.884, 22.088], [4.328, 6.04, 21.606], [8.178, 8.944, 18.13], [2.759, 0.3, 15.54], [2.062, 8.596, 17.068], [7.819, 2.05, 23.186], [9.578, 8.446, 23.618], [9.54, 9.272, 16.658], [4.12, 3.243, 17.25], [9.54, 6.435, 13.168], [5.334, 9.965, 14.909], [4.077, 5.61, 18.317], [3.73, 0.009, 13.599], [8.152, 3.524, 15.205], [9.761, 1.493, 16.905], [4.313, 8.776, 18.442], [10.632, 7.306, 16.532], [6.288, 2.11, 16.449], [9.447, 6.118, 15.201], [2.541, 4.777, 16.721], [2.415, 7.391, 19.714], [6.565, 8.949, 16.812], [1.415, 2.658, 13.559], [6.06, 6.16, 15.11], [9.466, 9.747, 14.345], [7.762, 0.417, 15.18], [1.264, 3.072, 17.783], [8.155, 2.346, 12.722]]}, "run_times": ["melt and quench of 2 cells with the learned potential PET-MAD, 64 runs (163 atoms): 2,283 to 5,986 s each on 4 vCPUs (AMD EPYC, Intel Xeon).", "r²SCAN relaxation in VASP, 127 runs (163 atoms): 1,312 to 5,011 s each on 16 vCPUs (AMD EPYC, Intel Xeon).", "HSE06 single point in VASP, 4 runs (163 atoms): 970 to 1,998 s each on 16 vCPUs (AMD EPYC)."]}